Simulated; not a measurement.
{"formula": "PrSi2", "space_group": "I4_1/amd", "property": "plasma frequency and Fermi velocity", "method": {"name": "r²SCAN", "program": "Our DFT code and BoltzTraP2 26.3.1", "known_error": "In our tests on 28 metals, its plasma frequencies missed the measured ones by 13% in the median and were mostly too high, most of all in the magnets Fe and FeSn, at 1.7 and 2.6 times the measured."}, "notes": ["BoltzTraP2 interpolated the bands from 1066 irreducible k-points. The sums over the Fermi surface are at 300 K, without spin–orbit coupling. The plasma frequency is Drude's, unscreened. All electrons are taken to have one mean free path λ, which isn't calculated. Correlations that make electrons heavier are left out.", "The remaining notes are on the crystal's structure and ground state.", "Pr is calculated as trivalent, with its 4f electrons held in the core, so their moment and levels are left out. Its PAW file is pslibrary's, regenerated with an added f projector that was set by agreement with VASP."], "caution": "The crystal's structure or ground state is in some doubt; see the notes after the results.", "structure": {"origin_choice": 2, "cell": {"a": 4.304, "c": 13.717}, "sites": [["Pr", "4a", 0, 0.75, 0.125], ["Si", "8e", 0, 0.25, 0.29]], "relaxed_in": "r²SCAN", "starting_structure": "a calculated one from the Materials Project"}, "values": {"plasma_frequency_eV": 5.46, "rms_fermi_velocity_1e5_m_per_s": 7.31, "resistivity_times_mean_free_path_1e-16_ohm_m2": 13.0, "lowest_plasma_frequency_eV": 5.2, "highest_plasma_frequency_eV": 5.59, "resistivity_times_mean_free_path_along_best_axis_1e-16_ohm_m2": 12.5, "resistivity_times_mean_free_path_along_worst_axis_1e-16_ohm_m2": 14.1}, "ground_state": {"method": "r²SCAN", "program": "our DFT code", "energy_above_hull_meV_per_atom": 10, "magnetic_order_without_4f_moments": "none"}, "notes_on_the_results": {"notes": ["The plasma frequency is 5.59 eV in the ab plane and 5.20 along c, with a root mean square of 5.46. On their own k-mesh, these sums have 0.45 states per eV and atom at the Fermi level.", "The resistivity times λ is 12.5 × 10⁻¹⁶ Ω m² in the ab plane and 14.1 along c, with a harmonic mean of 13.0.", "The remaining notes are on the crystal's structure and ground state.", "Learned potentials relaxed some other structures of this formula and put them higher, and DFT didn't calculate them, so one may still be lower."]}, "run_times": {"this_property": ["Our DFT code, r²SCAN single point with band energies, 2 runs (6 atoms, 400 k-points): 8 s (bands at 65 k-points) and 20 s (bands at 161 k-points) on 4 vCPUs (AMD EPYC).", "Our DFT code, r²SCAN single point with band energies, 5 runs (6 atoms, 400 k-points): from 8 s (bands at 387 k-points) to 17 s (bands at 1,066 k-points) on 16 vCPUs (AMD EPYC), summing to 53 s.", "BoltzTraP2, band interpolation and Boltzmann transport, 4 runs (6 atoms, 4 bands): from 11 s (65 irreducible k-points) to 19 s (1,066 irreducible k-points) on 4 vCPUs (AMD EPYC), summing to 55 s.", "Together these used 20 vCPU-minutes."]}}